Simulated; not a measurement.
{"material": "amorphous Sb₅₀Ge₆Te₂₈S₁₆", "family": "selector and phase-change alloys", "design": {"base": "Sb", "second": "Ge", "second_percent": 6, "third": "S", "third_percent": 16, "fourth": "Te", "fourth_percent": 28}, "nominal_atomic_percent": {"Ge": 6.0, "S": 16.0, "Sb": 50.0, "Te": 28.0}, "method": "One cell of this glass, which learned potentials quenched from the melt and DFT then relaxed. One cell's values scatter about the glass's. The melts were cooled under a load, which was chosen to bring six trial glasses near their measured densities. So fast a quench leaves more disorder than a real glass has, and the composition may really crystallise or unmix. VASP then calculated the cells in r²SCAN+rVV10 at one k-point, without spin. A cell counts as relaxed if no force is over 0.15 eV/Å. A learned potential proposes how the ions follow a strain or a field, and directions in which it slides are pinned. That can leave one cell's modulus a fifth too high. The moduli are Voigt's averages, an upper bound. Neighbours are counted within 0.4 Å of the sum of their covalent radii but not across four-membered rings, and their means are over the atoms. The mean bond length averages each kind of bond's median. The formation energy is from the elements' crystals and molecules, whose runs had their own cutoff and k-meshes, with no correction. The electrons' responses are plain r²SCAN's. The spectrum is of independent electrons on a finer mesh, with the empty bands raised by HSE06's shift. Tauc's line is fitted where α is 100,000 to 400,000 per cm. The index is at 1550 nm, from that spectrum alone. The index leaves out the defects' absorption, below the Tauc gap or under 0.25 eV in r²SCAN. A nearly gapless cell's index can be a fifth from the others'.", "check_against_measurements": {"summary": "Against measurements on chalcogenide films and glasses, this method's mean error, and its root-mean-square error in a change, were: density 3% low and 4% (32 cases, and 1 with no value); Young's modulus 14% low and 20% (32 cases); index 7% high and 11% (18 cases); dielectric constant κ 4% high and 24% (8 cases, and 2 with no value); Tauc gap 22% low and 29% (27 cases). Over amorphous materials of all sorts, they were 1% high and 2% for 50 bond lengths, and 1% high and 13% for 53 coordination numbers. Between like materials the Tauc gap did no better than predicting no change. There were too few cases to judge dielectric constant κ. No formation energy or thermal conductivity was compared.", "properties": {"density": {"bar": "met", "least_change_taken_as_resolved": "10%"}, "Young's modulus": {"bar": "missed, with an error in a change of 20%, against a bar of 13% and 44% for predicting no change", "least_change_taken_as_resolved": "22%"}, "refractive index": {"bar": "missed, with an error in a change of 11%, against a bar of 3.5% and 22% for predicting no change", "least_change_taken_as_resolved": "13%"}, "mean bond length": {"bar": "missed, with an error in a change of 2.7% among films, against a bar of 2% and 22% for predicting no change", "least_change_taken_as_resolved": "4%"}, "mean coordination number": {"bar": "missed, with an error in a change of 13% (15% among films), against a bar of 10% and 69% for predicting no change", "least_change_taken_as_resolved": "17%"}}, "failed": {"Tauc gap, between like materials": "an error in a change of 29%, against a bar of 9% and 24% for predicting no change"}}, "atoms_in_the_cell": {"Ge": 6, "S": 16, "Sb": 50, "Te": 28}, "density_g_per_cm3": 5.505, "youngs_modulus_gpa": 25.51, "mean_coordination": 2.76, "mean_bond_length_angstrom": 2.776, "formation_energy_ev_per_atom": -0.012, "static_dielectric_constant": 38.492, "refractive_index": 4.974, "tauc_gap_ev": 0.554, "bulk_modulus_gpa": 20.864, "shear_modulus_gpa": 9.84, "electronic_dielectric_constant": 19.959, "hse06_gap_between_levels_at_gamma_ev": 0.707, "failures": [], "structure_from_the_learned_potential": {"cubic_cell_side_angstrom": 14.585, "positions_angstrom": {"Ge": [[5.255, 6.061, 4.92], [7.405, 13.046, 4.799], [4.955, 9.925, 0.328], [13.736, 7.287, 6.812], [2.546, 13.71, 11.36], [12.489, 3.361, 6.727]], "S": [[9.603, 13.657, 5.351], [4.299, 4.076, 4.622], [11.271, 2.644, 1.547], [12.397, 8.706, 5.75], [12.505, 4.897, 5.022], [12.215, 6.44, 8.304], [4.301, 12.695, 12.305], [6.592, 10.861, 13.67], [0.249, 7.294, 3.498], [11.607, 13.41, 2.442], [7.259, 2.677, 9.195], [13.689, 11.478, 13.553], [6.49, 5.716, 6.972], [13.521, 3.07, 13.04], [3.993, 3.79, 8.297], [7.523, 14.232, 10.838]], "Sb": [[8.732, 12.593, 8.048], [10.997, 2.84, 12.404], [6.109, 3.117, 7.062], [9.728, 4.656, 3.59], [8.102, 10.26, 6.395], [5.172, 7.804, 8.862], [13.345, 1.731, 0.492], [12.652, 1.215, 5.137], [13.084, 11.642, 11.15], [11.627, 10.273, 14.407], [12.939, 14.543, 11.123], [1.634, 12.813, 0.898], [6.144, 10.075, 2.765], [2.639, 10.737, 13.706], [12.688, 13.89, 7.18], [7.183, 11.838, 10.356], [3.612, 1.79, 2.252], [6.0, 2.297, 3.772], [1.684, 4.65, 0.086], [5.241, 10.139, 6.63], [10.919, 8.95, 9.849], [0.193, 14.575, 3.594], [8.647, 4.608, 9.904], [10.202, 0.666, 3.504], [12.608, 7.741, 13.219], [2.52, 7.047, 11.458], [8.26, 8.556, 8.776], [10.377, 4.549, 0.052], [4.358, 13.731, 1.415], [12.39, 7.625, 3.481], [11.218, 3.185, 9.229], [4.729, 3.477, 10.655], [6.649, 6.987, 2.751], [8.581, 11.346, 1.697], [0.551, 0.227, 8.541], [2.313, 13.407, 6.682], [14.507, 8.016, 10.712], [4.614, 11.927, 4.392], [0.231, 12.085, 5.139], [4.826, 12.14, 8.65], [2.716, 6.941, 1.616], [4.724, 0.37, 13.435], [8.008, 8.894, 12.964], [2.587, 6.473, 8.431], [0.452, 5.507, 5.209], [10.726, 11.535, 3.822], [9.001, 6.101, 7.377], [10.824, 0.319, 9.12], [13.609, 5.18, 9.986], [7.606, 0.021, 13.288]], "Te": [[1.113, 12.061, 9.856], [8.918, 7.331, 4.45], [6.04, 6.105, 10.99], [12.984, 10.196, 2.409], [11.385, 11.168, 8.134], [0.486, 3.353, 2.295], [9.205, 3.026, 5.786], [0.907, 8.867, 8.062], [9.13, 8.457, 0.928], [4.319, 3.546, 0.04], [12.828, 5.909, 0.707], [2.155, 10.772, 3.444], [3.435, 0.843, 9.681], [10.299, 6.499, 12.105], [1.137, 0.133, 13.288], [7.877, 2.763, 12.882], [1.991, 4.226, 11.361], [11.162, 0.128, 13.296], [0.323, 3.522, 7.929], [4.125, 9.779, 10.529], [9.941, 10.804, 11.863], [7.345, 4.051, 2.009], [0.996, 8.674, 0.25], [7.517, 14.315, 2.358], [4.963, 7.344, 14.406], [6.282, 14.325, 6.94], [2.332, 1.159, 5.073], [3.106, 7.374, 5.535]]}}, "structure_relaxed_by_dft": {"cubic_cell_side_angstrom": 14.736, "positions_angstrom": {"Ge": [[5.48, 6.216, 4.851], [7.441, 13.197, 4.88], [5.044, 10.054, 0.336], [13.985, 7.317, 6.997], [2.532, 13.897, 11.51], [12.718, 3.395, 6.794]], "S": [[9.643, 13.88, 5.368], [4.404, 4.239, 4.634], [11.573, 2.724, 1.589], [12.693, 8.798, 5.934], [12.733, 4.91, 5.058], [12.372, 6.412, 8.369], [4.307, 12.779, 12.373], [6.664, 10.864, 13.703], [0.293, 7.349, 3.611], [11.706, 13.541, 2.542], [7.458, 2.694, 9.225], [13.583, 11.734, 13.699], [6.658, 5.79, 7.012], [13.706, 3.168, 13.134], [4.249, 3.653, 8.361], [7.552, 14.315, 10.878]], "Sb": [[8.785, 12.496, 8.051], [11.174, 2.885, 12.549], [6.383, 3.215, 7.042], [9.706, 4.799, 3.565], [7.953, 10.161, 6.582], [5.091, 7.678, 9.171], [13.617, 1.846, 0.444], [12.741, 1.179, 5.259], [13.109, 11.842, 11.273], [11.592, 10.426, 14.535], [12.988, 0.017, 11.121], [1.706, 12.998, 0.924], [6.25, 10.282, 2.831], [2.69, 10.921, 13.899], [12.715, 13.92, 7.279], [7.111, 11.952, 10.305], [3.638, 1.878, 2.047], [5.944, 2.465, 3.716], [1.719, 4.934, 0.194], [5.089, 10.412, 6.918], [10.994, 8.937, 9.939], [0.075, 0.01, 3.554], [8.932, 4.579, 9.946], [10.315, 0.708, 3.533], [12.712, 7.91, 13.411], [2.165, 7.394, 12.424], [8.284, 8.491, 8.978], [10.58, 4.539, 0.092], [4.438, 13.892, 1.394], [12.576, 7.708, 3.653], [11.438, 3.097, 9.244], [5.043, 3.457, 10.758], [6.893, 7.329, 2.6], [8.656, 11.553, 1.683], [0.525, 14.711, 8.54], [2.322, 13.51, 6.52], [14.512, 8.127, 10.959], [4.537, 12.071, 4.59], [0.195, 12.193, 5.017], [4.951, 12.824, 8.551], [2.802, 7.166, 1.787], [4.86, 0.236, 13.506], [8.054, 8.863, 13.056], [2.817, 6.056, 8.296], [0.431, 5.549, 5.314], [10.729, 11.697, 3.878], [9.142, 6.148, 7.461], [10.808, 0.292, 9.183], [13.572, 5.245, 10.217], [7.756, 14.576, 13.32]], "Te": [[1.063, 12.191, 9.988], [9.069, 7.502, 4.484], [6.312, 6.031, 11.121], [12.987, 10.295, 2.478], [11.347, 11.229, 8.258], [0.537, 3.537, 2.288], [9.348, 3.14, 5.748], [1.133, 8.59, 8.372], [9.237, 8.384, 0.836], [4.224, 3.597, 14.528], [12.948, 6.046, 0.718], [2.205, 10.816, 3.536], [3.279, 1.003, 9.899], [10.582, 6.499, 12.137], [1.081, 0.05, 13.478], [8.014, 2.606, 12.976], [2.406, 4.84, 11.082], [11.37, 0.172, 13.434], [0.266, 3.653, 8.17], [3.806, 9.347, 11.05], [9.976, 10.781, 11.959], [7.396, 4.112, 1.953], [1.013, 8.901, 0.422], [7.679, 14.276, 2.349], [4.975, 7.414, 14.627], [6.029, 0.01, 6.747], [2.254, 1.166, 5.022], [3.398, 7.527, 5.66]]}}, "run_times": ["melt and quench on a learned NEP in LAMMPS, and an anneal on PET-MAD-S 1.6, 6 runs (100 atoms): 1,234 to 1,590 s each on 4 vCPUs (AMD EPYC).", "r²SCAN+rVV10 relaxation in VASP, 6 runs (100 atoms): 895 to 1,556 s each on 16 vCPUs (AMD EPYC, Intel Xeon).", "r²SCAN response to a field in VASP, 3 runs (100 atoms): 2,822 to 8,362 s each on 16 vCPUs (AMD EPYC, Intel Xeon).", "r²SCAN+rVV10 force constants in VASP, 3 runs (100 atoms): 929 to 1,423 s each on 16 vCPUs (AMD EPYC, Intel Xeon).", "r²SCAN+rVV10 elastic constants in VASP, 6 runs (100 atoms): 1,201 to 1,888 s each on 16 vCPUs (AMD EPYC, Intel Xeon).", "HSE06 levels in VASP, 4 runs (100 atoms): 171 to 256 s each on 16 vCPUs (AMD EPYC, Intel Xeon).", "r²SCAN optical spectrum in VASP, 4 runs (100 atoms): 407 to 1,268 s each on 16 vCPUs (AMD EPYC, Intel Xeon).", "r²SCAN response to a field in VASP, with no result: 18,796 s on 16 vCPUs (AMD EPYC)."]}